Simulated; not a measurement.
{"material": "amorphous Ca₀.₅P₀.₅O₁.₅N₀.₁₇ on Ge", "family": "amorphous insulators on silicon, germanium and other cubic channels", "design": {"channel": "Ge", "host": "Ca", "guest": "P", "share": 0.5, "nitrogen": 0.1}, "what": "band alignment of amorphous Ca₀.₅P₀.₅O₁.₅N₀.₁₇ and Ge(001), as the mean of 10 stacks", "method": "A stack is periodic, with two abrupt interfaces on Ge(001), and has no native oxide, interlayer, hydrogen or fixed charge. The insulator has just enough extra anions to take the electrons of the faces' cut bonds. The insulator was melted and quenched between the faces by the learned potential PET-MAD, with every mass set to 25 u, under restraints that keep the channel whole, its back bonds free of anions, the anions apart and the film unpolarised. Then r²SCAN relaxed it for up to about eight steps at one k-point, with the channel's inner planes held, and lined up the two sides by the potentials at their atoms. The insulator's edges are medians over 6 cells of the glass alone, which PET-MAD quenched and r²SCAN relaxed. They are from PBE0 with 1/ε∞ of exact exchange, in one snapshot of PET-MAD's zero-point and 300 K vibrations. The channel's edges are HSE06's at r²SCAN's lattice, with the valence edge raised as spin–orbit coupling raises r²SCAN's. The code is our DFT code, but for the channel's lattice and spin–orbit shift and the glass's ε∞, which are VASP's. The optical permittivity is from r²SCAN in VASP.", "check_against_measurements": {"summary": "This method failed its check, against internal photoemission from one group on 12 channels and photoemission from seven groups on silicon. Between channels, a change in the insulator's conduction edge over the channel's valence edge was 0.68 eV off (root mean square), where 0.5 was allowed and predicting no change gives 0.70. A change of insulator was 0.69 eV off for electrons, against 0.64, and 0.87 for holes, against 0.92. Without silica, both were about twice as far off as predicting no change. Against internal photoemission, the conduction edges of insulators other than silica lay 0.5 eV too low on silicon, on average, and 0.5 eV too high on germanium. Barriers for holes were 0.7 eV too high on average, and Al₂O₃'s and HfO₂'s on silicon 0.9 to 2.3 eV too high. Nine of the alloy channels weren't compared, SiGe among them. The channel's gap, which the barrier for electrons subtracts, is unchecked, as are the density, the permittivity and the bonds.", "properties": {}}, "caveats": ["The potential feels no long-range field, and it sets where the ions near the interface end up, and so the interface's dipole. Melting eight pairs again in r²SCAN moved their mean barriers by up to 0.7 eV, and the standard errors leave that out.", "A stack has a gap if r²SCAN gives it over 0.3 eV at its one k-point. The others are averaged in, and the mean is unsound if they are the majority.", "By our own rule, a cell is partly crystallised if its cations' strongest Bragg peak is over half a perfect crystal's. Glassy ones have 0.15 to 0.4 of it, and some lie between.", "The hybrid's gaps of these glasses can miss those of real films by about 2 eV either way. Silica's is 9.9 eV against a measured 8.9 (Afanas'ev and Stesmans, 2000)."], "percent_of_stacks_with_a_gap": 50.0, "channel_gap_ev": 0.618, "values": {"electron_barrier_ev": 4.01, "hole_barrier_ev": 3.037, "insulator_gap_ev": 7.664, "density_g_cm3": 2.678, "optical_permittivity": 2.56}, "standard_errors_of_sampling": {"electron_barrier_ev": 0.203, "hole_barrier_ev": 0.245, "insulator_gap_ev": 0.189, "density_g_cm3": 0.043, "optical_permittivity": 0.027}, "standard_deviation_between_stacks_ev": 0.567, "with_the_glass_edges_from": {"r2scan": {"electron_barrier_ev": 3.043, "hole_barrier_ev": 1.166}, "hse06": {"electron_barrier_ev": 3.321, "hole_barrier_ev": 1.879}, "dielectric_dependent_pbe0_at_rest": {"electron_barrier_ev": 4.097, "hole_barrier_ev": 3.153}}, "partly_crystallised_but_counted_with_the_rest": {"stacks": "0 of 10", "cells_of_the_glass": "0 of 6"}, "definitions": "The barrier for holes is the channel's valence edge less the insulator's, and that for electrons is the insulator's conduction edge less the channel's. By our own rule, the glass's valence edge passes over one filled level for every 20 anions, which in oxides usually puts it 0.2 to 0.7 eV under the highest, and with nitrogen can put it further. Its conduction edge passes over up to as many empty levels that are spread over fewer than ten atoms.", "run_times": ["r²SCAN and HSE06 on the channel's crystal in our DFT code (8 atoms): 44 s on 16 vCPUs (Intel Xeon).", "melt, quench and vibrations of the glass with PET-MAD, 6 runs (112 atoms): 1,315 to 1,462 s each on 4 vCPUs (Intel Xeon).", "r²SCAN relaxation of the glass in our DFT code, 6 runs (112 atoms): 296 to 621 s each on 16 vCPUs (AMD EPYC, Intel Xeon).", "levels of the glass in our DFT code, once with HSE06 and twice with dielectric-dependent PBE0, 6 runs (112 atoms): 212 to 486 s each on 16 vCPUs (AMD EPYC).", "melt and quench of the insulator on the channel with PET-MAD, 10 runs (242 atoms): 621 to 2,629 s each on 16 vCPUs (AMD EPYC, Intel Xeon).", "r²SCAN relaxation of the stack in our DFT code, 10 runs (242 atoms): 338 to 1,122 s each on 16 vCPUs (AMD EPYC, Intel Xeon)."]}